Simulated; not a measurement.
{"formula": "AgInSnSe4", "space_group": "I-4", "property": "electric field gradients and quadrupole couplings", "method": {"name": "r²SCAN+rVV10", "program": "dft", "known_error": "In our tests on 74 crystals, 83 quadrupole couplings of various elements lay typically 10% from the measured ones, and within 25% four times in five, though small ones can be far off."}, "notes": ["The gradients are for atoms at rest. Vzz is the tensor's principal value of largest size. A coupling is the size of eQVzz/h, for the isotope's tabulated quadrupole moment Q (Stone, IAEA, INDC(NDS)-0833, 2021).", "Spin–orbit coupling is left out, which can move the gradients at and beside In and Sn. In our tests it moved some heavy elements' by next to nothing, and Bi's in Bi₂Se₃ by over half.", "The remaining notes are on the crystal's structure and ground state.", "r²SCAN+rVV10 puts Cu's and Ag's filled d levels too high, so such a compound's gap is typically 0.6 to 1.1 eV too narrow, and can close."], "caution": "Some of these results are doubtful; see the notes after them.", "structure": {"cell": {"a": 5.866, "c": 11.311}, "sites": [["Ag", "2a", 0, 0, 0], ["In", "2c", 0, 0.5, 0.25], ["Sn", "2b", 0, 0, 0.5], ["Se", "8g", 0.218, 0.2672, 0.6374]], "relaxed_in": "r²SCAN+rVV10", "starting_structure": "a calculated one from the Materials Project"}, "values": {"sites": {"Ag": {"Vzz_1e21_V_per_m2": 1.62, "asymmetry": 0.0}, "In": {"Vzz_1e21_V_per_m2": 3.63, "asymmetry": 0.0, "Vzz_axis": "along c", "isotope": "115In", "quadrupole_coupling_size_MHz": 67.7, "highest_NQR_line_MHz": 11.3}, "Sn": {"Vzz_1e21_V_per_m2": -2.0, "asymmetry": 0.0}, "Se": {"Vzz_1e21_V_per_m2": -24.3, "asymmetry": 0.86}}}, "ground_state": {"method": "r²SCAN+rVV10", "program": "dft", "energy_above_hull_meV_per_atom": 6, "magnetic_order": "none"}, "notes_on_the_results": {"notes": ["By Löwdin's projections, In's p orbital along the axis of Vzz holds 0.53 electrons, and the two across it 0.54 each on average. These counts move charge from anions to cations, so they compare only between sites with like neighbours, and to about 0.03 electron. In our tests an imbalance of under 0.2 electron followed the gradient poorly.", "Where the asymmetry is near 1, Vzz's sign and axis say little."]}, "run_times": {"this_property": ["r²SCAN+rVV10 single point with electric field gradients (7 atoms, 200 k-points): 20 s on 4 vCPUs (AMD EPYC).", "r²SCAN+rVV10 single point (7 atoms, 200 k-points): 27 s on 4 vCPUs (AMD EPYC).", "Together these used 3.1 vCPU-minutes."]}}